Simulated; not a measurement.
{"formula": "Ba5AgAu4", "space_group": "P4/mmm", "property": "optical response and colour of a metal", "method": {"name": "r²SCAN", "program": "dft", "known_error": "In our tests on 21 metals, its reflectance near 633 nm missed the measured one by 4 percentage points in the median, but by 19 to 28 in copper, TiN and AuAl₂, and in an earlier test by 38 in VN."}, "notes": ["The spectrum is that of independent particles, without local fields or spin–orbit coupling. The free electrons' damping isn't calculated, but taken as 0.1 eV. The transitions between bands are smeared by 0.1 eV, and their lifetimes, which would smooth peaks and dips, are left out.", "A reflectance is a flat surface's at normal incidence, and the colour is that of its mirror reflection in daylight. They and ε are means over polarisations. The film is free-standing and has that mean ε, and the sunlight is AM1.5G. The sphere is far smaller than the wavelength, and a value for a range is a mean over photon energy. The dip is the lowest clear local minimum from 390 to 750 nm, and its place is only rough.", "r²SCAN puts the filled d bands of Au too high, so any transitions from them begin too low, in a true metal by some tenths of an eV.", "The lowest plasmon is taken as the first energy at which ε₁ rises through zero with an ε₂ under 2, or under 5 if that zero is sharp. The strongest peak of energy loss can lie far higher. Over 8 eV ε₁ often grazes zero, so the plasmon can be many eV wide, and another zero could have counted. Its energy hasn't been tested against measurement."], "values": {"unscreened_plasma_energy_of_free_electrons_eV": 5.01, "least_unscreened_plasma_energy_over_polarisations_eV": 4.86, "polarisation_of_plasmon_and_onset": "none, as they are those of the mean ε", "lowest_plasmon_eV": 8.95, "interband_onset_eV": null, "reflectance_percent": {"450 nm": 35, "550 nm": 34, "633 nm": 36, "650 nm": 38}, "permittivity_at_633_nm": {"ε1": -0.46, "ε2": 6.2}, "dip_in_reflectance": {"wavelength_nm": 390, "reflectance_percent": 17}, "interband_ε2": {"0.5 eV": 4.3, "0.75 eV": 1.8, "1 eV": 3.5, "1.25 eV": 5.1, "1.5 eV": 6.5, "2 eV": 5.9, "3 eV": 3.5, "5 eV": 5.3}, "plasmonic_quality_−ε1/ε2_at_633_nm": 0.07, "colour_CIELAB": {"L*": 66, "a*": -3, "b*": 1, "C*": 3}, "sunlight_absorbed_by_an_opaque_piece_percent": 48, "daylight_through_a_10_nm_film_percent": 51, "width_of_hyperbolic_range_eV": 0.0, "absorption_of_a_small_sphere_in_water_um2_per_um3": {"400 to 700 nm": 32, "700 to 1350 nm": 16}, "mean_interband_ε2_from_800_to_2500_nm": 3.9}, "structure": {"cell": {"a": 3.998, "c": 20.025}, "sites": [["Ba", "1a", 0, 0, 0], ["Ba", "2g", 0, 0, 0.1985], ["Ba", "2g", 0, 0, 0.3952], ["Ag", "1d", 0.5, 0.5, 0.5], ["Au", "2h", 0.5, 0.5, 0.0989], ["Au", "2h", 0.5, 0.5, 0.2984]], "relaxed_in": "r²SCAN", "starting_structure": "a calculated one from the Alexandria database"}, "ground_state": {"method": "r²SCAN", "program": "dft", "energy_above_hull_meV_per_atom": 30, "magnetic_order": "none"}, "notes_on_the_results": {"notes": ["The free electrons' plasma energy is 5.01 eV (5.1 across c and 4.9 along c). The mean ε₁ first rises through zero at 2.01 eV, but with an ε₂ of 6.2 that is too damped to count as a plasmon. The lowest zero that is sharp, or has little loss, is the plasmon at 8.95 eV.", "Up to 8 eV, the mean ε₂ of the transitions between bands has local peaks of 7.8 at 2.4 eV and 7.9 at 3.7 eV. It is already over 1 at 0.3 eV, the lowest energy that is looked at, so no onset is given. A clear window, in which it stays under 1 just above the plasmon, is looked for only where the plasmon lies under 5 eV.", "Between 0.5 and 5 eV, a small sphere of it in water absorbs with its most prominent peak at 2.77 eV, where its cross-section for each volume is 45 μm² per μm³ and ε is −0.97 + 4.4i for the polarisation that absorbs most. By 5 eV that cross-section has risen further, to 82. The sphere's plasmon needs ε₁ near −3.5 and a small ε₂.", "From 5.67 eV to 6.05 eV, ε₁ is negative for one polarisation and positive for another, and that is the widest of several such stretches. But to count as hyperbolic it has to be larger in size than ε₂ in both, and no such range is 0.05 eV wide. Within that stretch it comes nearest at 5.92 eV, where ε is 0.23 + 3.7i across c and −0.06 + 3.6i along c."]}, "run_times": {"this_property": ["r²SCAN single point with independent-particle optics (10 atoms, 256 k-points, 128-point k-mesh for the optics, 188 bands, k·p interpolation between the k-points): 2.1 min on 4 vCPUs (AMD EPYC)."]}}